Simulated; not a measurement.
{"formula": "HfTe3", "space_group": "P2_1/m", "property": "electric field gradients and quadrupole couplings", "method": {"name": "r²SCAN+rVV10", "program": "dft", "known_error": "In our tests on 74 crystals, 83 quadrupole couplings of various elements lay typically 10% from the measured ones, and within 25% four times in five, though small ones can be far off."}, "notes": ["The gradients are for atoms at rest. Vzz is the tensor's principal value of largest size. A coupling is the size of eQVzz/h, for the isotope's tabulated quadrupole moment Q (Stone, IAEA, INDC(NDS)-0833, 2021). A site's number counts its element's sites in the structure's order.", "Spin–orbit coupling is left out, which can move the gradients at and beside Hf and Te. In our tests it moved some heavy elements' by next to nothing, and Bi's in Bi₂Se₃ by over half."], "caution": "Some of these results are doubtful; see the notes after them.", "structure": {"cell": {"a": 5.891, "b": 3.918, "c": 10.19, "beta": 98.04}, "sites": [["Hf", "2e", 0.2102, 0.25, 0.3334], ["Te", "2e", 0.0718, 0.25, 0.8291], ["Te", "2e", 0.5926, 0.25, 0.8346], ["Te", "2e", 0.7367, 0.25, 0.4487]], "relaxed_in": "r²SCAN+rVV10", "starting_structure": "a calculated one from the Materials Project"}, "values": {"sites": {"Hf": {"Vzz_1e21_V_per_m2": 5.65, "asymmetry": 0.3, "Vzz_axis": "along a", "isotope": "177Hf", "quadrupole_coupling_size_MHz": 460, "highest_NQR_line_MHz": 97.7}, "Te1": {"Vzz_1e21_V_per_m2": 56.7, "asymmetry": 0.1}, "Te2": {"Vzz_1e21_V_per_m2": 57.4, "asymmetry": 0.09}, "Te3": {"Vzz_1e21_V_per_m2": 5.72, "asymmetry": 0.96}}}, "ground_state": {"method": "r²SCAN+rVV10", "program": "dft", "energy_above_hull_meV_per_atom": 13, "magnetic_order": "none"}, "notes_on_the_results": {"notes": ["At Te1, Te2 and Te3, a coarser mesh of k-points may change the gradient by up to a quarter, or by 0.04 × 10²¹ V/m² where it is small.", "Where the asymmetry is near 1, Vzz's sign and axis say little."]}, "run_times": {"this_property": ["r²SCAN+rVV10 single point with electric field gradients, 2 runs (8 atoms): 11 s (800 k-points) and 49 s (1,792 k-points) on 16 vCPUs (AMD EPYC)."]}}